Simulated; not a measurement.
{"formula": "Sr3SiH2", "space_group": "Cmcm", "property": "electric field gradients and quadrupole couplings", "method": {"name": "r²SCAN+rVV10", "program": "dft", "known_error": "In our tests on 74 crystals, 83 quadrupole couplings of various elements lay typically 10% from the measured ones, and within 25% four times in five, though small ones can be far off."}, "notes": ["The gradients are for atoms at rest. Vzz is the tensor's principal value of largest size. A coupling is the size of eQVzz/h, for the isotope's tabulated quadrupole moment Q (Stone, IAEA, INDC(NDS)-0833, 2021). A site's number counts its element's sites in the structure's order.", "Our tests had no ²H."], "caution": "The crystal's structure or ground state is in some doubt; see the notes after the results.", "structure": {"cell": {"a": 9.322, "b": 12.358, "c": 5.197}, "sites": [["Sr", "4c", 0, 0.1109, 0.25], ["Sr", "8g", 0.1984, 0.3779, 0.25], ["Si", "4c", 0, 0.7098, 0.25], ["H", "8e", 0.1594, 0, 0]], "relaxed_in": "r²SCAN+rVV10", "starting_structure": "a calculated one from the Alexandria database"}, "values": {"sites": {"Sr1": {"Vzz_1e21_V_per_m2": 5.74, "asymmetry": 0.36, "isotope": "87Sr", "quadrupole_coupling_size_MHz": 42.3, "highest_NQR_line_MHz": 6.98}, "Sr2": {"Vzz_1e21_V_per_m2": 7.2, "asymmetry": 0.32, "isotope": "87Sr", "quadrupole_coupling_size_MHz": 53.1, "highest_NQR_line_MHz": 8.78}, "Si": {"Vzz_1e21_V_per_m2": -2.48, "asymmetry": 0.33}, "H": {"Vzz_1e21_V_per_m2": -0.07, "asymmetry": 0.32, "Vzz_axis": "at 67° to its shortest bond (to Sr)", "isotope": "2H", "quadrupole_coupling_size_MHz": 0.0048, "highest_NQR_line_MHz": 0.004}}}, "ground_state": {"method": "r²SCAN+rVV10", "program": "dft", "energy_above_hull_meV_per_atom": 55, "magnetic_order": "none"}, "notes_on_the_results": {"notes": ["The remaining notes are on the crystal's structure and ground state.", "At its size, the gap in r²SCAN+rVV10 is typically 20 to 40% too narrow, by our tests, and can be under half the real one."]}, "run_times": {"this_property": ["r²SCAN+rVV10 single point with electric field gradients (12 atoms, 120 k-points): 18 s on 4 vCPUs (Intel Xeon)."]}}